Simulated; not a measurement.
{"material": "amorphous Ta₀.₉Sm₀.₁O₂.₄ on monolayer WS₂", "family": "amorphous insulators on monolayer channels", "design": {"channel": "WS2", "host": "Ta", "guest": "Sm", "share": 0.1, "nitrogen": 0}, "what": "one periodic stack of amorphous Ta₀.₉Sm₀.₁O₂.₄ and monolayer WS₂, with two interfaces", "formula": "Sm3Ta27W12H8O76S24", "method": "A stack is periodic, with one perfect trigonal prismatic sheet of 12 formula units between the two faces of a film of the insulator. The film was melted and quenched alone by the learned potential PET-MAD, with every mass set to 25 u, and four hydrogens on each face, which extra anions balance (two H₂O in an oxide). Restraints kept it within 21 Å, the anions apart, and each hydrogen on an anion near its face. That potential, with D3's dispersion, laid the sheet on the film and set the stack's height. Then r²SCAN+rVV10 relaxed its atoms for up to about eight steps at Γ, and r²SCAN at one other k-point lined up the sheet and the film's middle by the potentials at their atoms. The insulator's edges are medians over 6 cells of the glass alone, which PET-MAD quenched and r²SCAN relaxed. They are from PBE0 with 1/ε∞ of exact exchange, in one snapshot of PET-MAD's zero-point and 300 K vibrations. The sheet is cut from the 2H crystal, as r²SCAN+rVV10 relaxes that. Its edges are the free sheet's in HSE06, each moved as spin–orbit coupling moves r²SCAN's. The code is our DFT code, but for the crystal, the spin–orbit shifts and the glass's ε∞, which are VASP's.", "check_against_measurements": {"summary": "This method failed its check, against 20 barriers for holes by photoemission on MoS₂ and WS₂ of one or more layers. A change of insulator was 1.31 eV off (root mean square), where 0.5 was allowed and predicting no change gives 1.28. The values were 1.0 eV off, and the worst, one each of TiO₂ and ZnO, 2.5 eV. Three changes of channel on silica were 0.95 eV off, against 0.57. Six conduction edges by internal photoemission were from 0.4 eV too low to 1.4 eV too high. These figures are from before hydrogen was tethered to the anions in the melt. The channel's gap, which the barrier for electrons subtracts, is unchecked, as are the density, the permittivity and the bonds.", "properties": {}}, "known_limit": "Where our DFT code holds a lanthanide's 4f shell in the core, it uses pslibrary's PAW files with an added f projector. That projector was set by agreement with VASP, so a repeat in VASP isn't wholly independent.", "caveats": ["The barriers rest on the dipoles of the film's faces, which the potential and the assumed amount of hydrogen set, and the standard errors leave that out. The potential feels no long-range field, and nothing keeps a film unpolarised. So a stack's barriers are for the film's middle, between faces whose own can differ by 2 eV. An insulator that is grown on a sheet may meet it quite differently, and its screening of the sheet's gap isn't included.", "A stack has a gap if r²SCAN gives it over 0.3 eV at its one k-point. The others are averaged in, and the mean is unsound if they are the majority.", "The learned potential treated Sm as Y. DFT has Sm with its 4f shell in the core, so the edges leave out any 4f levels.", "By our own rule, a cell is partly crystallised if its cations' strongest Bragg peak is over half a perfect crystal's. Glassy ones have 0.15 to 0.4 of it, and some lie between.", "The hybrid's gaps of these glasses can miss those of real films by about 2 eV either way. Silica's is 9.9 eV against a measured 8.9 (Afanas'ev and Stesmans, 2000).", "The quick quench leaves defects in some films, such as molecules of water, or silicon with under four anions."], "this_stack": {"electron_barrier_ev": 1.049, "hole_barrier_ev": 2.535, "r2scan_gap_at_one_k_point_ev": 2.465}, "mean_of_all_stacks": {"electron_barrier_ev": 0.81, "hole_barrier_ev": 2.774, "percent_with_a_gap": 100.0}, "partly_crystallised": false, "strongest_bragg_peak_of_the_cations": 0.305, "closest_pair_across_without_hydrogen": {"atoms": "S–O", "angstrom": 2.89}, "hydrogens_on_no_anion": 0, "quench_ps": 13.8, "structure_from_learned_potential": {"lattice_angstrom": [[10.97, 0.0, 0.0], [-5.485, 9.5, 0.0], [0.0, 0.0, 26.117]], "sites_fractional": [["W", 0.1339, 0.6262, 0.0658], ["S", 0.8025, 0.2942, 0.0045], ["S", 0.8015, 0.2937, 0.123], ["W", 0.3012, 0.96, 0.0652], ["S", 0.9697, 0.6276, 0.0049], ["S", 0.9669, 0.6268, 0.1248], ["W", 0.135, 0.1274, 0.0648], ["S", 0.8021, 0.7942, 0.0045], ["S", 0.8014, 0.7947, 0.1242], ["W", 0.3018, 0.4607, 0.065], ["S", 0.969, 0.1277, 0.0046], ["S", 0.9676, 0.1268, 0.1241], ["W", 0.4687, 0.794, 0.0648], ["S", 0.1351, 0.4615, 0.0057], ["S", 0.1346, 0.4595, 0.125], ["W", 0.469, 0.2952, 0.065], ["S", 0.1356, 0.9605, 0.0052], ["S", 0.1348, 0.9608, 0.1245], ["W", 0.6352, 0.6275, 0.0643], ["S", 0.3024, 0.2943, 0.0053], ["S", 0.3015, 0.2941, 0.1247], ["W", 0.8016, 0.9607, 0.0642], ["S", 0.4674, 0.6272, 0.0048], ["S", 0.469, 0.628, 0.1244], ["W", 0.6348, 0.1267, 0.0641], ["S", 0.2994, 0.7915, 0.0065], ["S", 0.3024, 0.7943, 0.1251], ["W", 0.8018, 0.4615, 0.0641], ["S", 0.467, 0.1276, 0.0056], ["S", 0.4694, 0.1281, 0.1243], ["W", 0.9679, 0.7935, 0.0647], ["S", 0.6348, 0.4602, 0.0045], ["S", 0.636, 0.4618, 0.1243], ["W", 0.9692, 0.2938, 0.0646], ["S", 0.6344, 0.9602, 0.0045], ["S", 0.6358, 0.9617, 0.1242], ["O", 0.0698, 0.1101, 0.3383], ["Ta", 0.9915, 0.8913, 0.4748], ["Ta", 0.7248, 0.6666, 0.5741], ["O", 0.106, 0.0326, 0.5209], ["O", 0.3626, 0.8911, 0.6891], ["O", 0.9174, 0.0463, 0.6339], ["O", 0.8278, 0.8871, 0.4571], ["O", 0.7064, 0.0149, 0.8529], ["Ta", 0.6838, 0.3634, 0.733], ["O", 0.4339, 0.6516, 0.688], ["O", 0.3255, 0.9091, 0.3609], ["O", 0.3496, 0.1357, 0.3275], ["O", 0.7181, 0.5001, 0.7898], ["Ta", 0.8178, 0.1382, 0.6104], ["O", 0.3163, 0.3518, 0.6962], ["O", 0.8258, 0.1092, 0.5418], ["Ta", 0.746, 0.4152, 0.8567], ["O", 0.2908, 0.1118, 0.8872], ["O", 0.2206, 0.7135, 0.4365], ["O", 0.9756, 0.3261, 0.3108], ["O", 0.9902, 0.5014, 0.5498], ["O", 0.6558, 0.99, 0.644], ["Ta", 0.4509, 0.0817, 0.8807], ["O", 0.8901, 0.8371, 0.5614], ["O", 0.0804, 0.6428, 0.6402], ["Ta", 0.4852, 0.5169, 0.6681], ["O", 0.4891, 0.0415, 0.8153], ["O", 0.8855, 0.1707, 0.4233], ["Ta", 0.8403, 0.9833, 0.827], ["O", 0.7358, 0.5363, 0.4235], ["O", 0.8089, 0.1649, 0.2345], ["O", 0.8003, 0.5527, 0.5974], ["O", 0.6048, 0.2732, 0.5017], ["Ta", 0.0857, 0.6272, 0.4973], ["O", 0.7614, 0.7856, 0.8151], ["Ta", 0.4393, 0.7529, 0.5388], ["Ta", 0.8007, 0.2899, 0.2828], ["Ta", 0.2866, 0.3693, 0.5449], ["O", 0.7982, 0.4096, 0.2307], ["O", 0.3816, 0.0753, 0.5836], ["Sm", 0.7145, 0.9991, 0.4681], ["Ta", 0.4829, 0.1149, 0.3613], ["O", 0.5956, 0.5672, 0.3325], ["O", 0.4161, 0.7886, 0.6079], ["O", 0.1666, 0.3339, 0.9012], ["O", 0.6243, 0.1568, 0.3114], ["O", 0.074, 0.1953, 0.2379], ["Sm", 0.2469, 0.8532, 0.6177], ["O", 0.605, 0.7526, 0.5495], ["Ta", 0.6602, 0.083, 0.779], ["O", 0.6618, 0.6736, 0.6402], ["O", 0.5822, 0.9028, 0.7485], ["Ta", 0.045, 0.0248, 0.5926], ["O", 0.7476, 0.291, 0.8015], ["O", 0.411, 0.6797, 0.3592], ["O", 0.6944, 0.2307, 0.6019], ["O", 0.1179, 0.9496, 0.6341], ["Ta", 0.7661, 0.5734, 0.3543], ["Ta", 0.3611, 0.3242, 0.763], ["O", 0.646, 0.1712, 0.7192], ["Ta", 0.2067, 0.2151, 0.8622], ["O", 0.3858, 0.3734, 0.839], ["O", 0.3106, 0.5546, 0.531], ["O", 0.3177, 0.3991, 0.2985], ["Ta", 0.1147, 0.2664, 0.3014], ["O", 0.6205, 0.2492, 0.8975], ["O", 0.0809, 0.9574, 0.2496], ["O", 0.5498, 0.0023, 0.4085], ["Ta", 0.9232, 0.486, 0.6225], ["O", 0.7983, 0.4349, 0.329], ["O", 0.9238, 0.7397, 0.3423], ["O", 0.487, 0.7843, 0.4626], ["Ta", 0.5506, 0.1404, 0.5542], ["O", 0.1939, 0.3927, 0.3806], ["Sm", 0.1323, 0.9498, 0.3379], ["Ta", 0.3913, 0.8069, 0.4043], ["O", 0.4936, 0.6603, 0.8567], ["O", 0.918, 0.5, 0.8802], ["O", 0.5417, 0.9766, 0.5278], ["O", 0.8509, 0.0885, 0.7708], ["O", 0.536, 0.2619, 0.4075], ["O", 0.6629, 0.5296, 0.88], ["O", 0.0054, 0.0619, 0.8667], ["Ta", 0.5668, 0.4029, 0.4639], ["O", 0.134, 0.3037, 0.4925], ["O", 0.4265, 0.4623, 0.6003], ["O", 0.4167, 0.932, 0.9157], ["Ta", 0.4996, 0.8481, 0.6806], ["Ta", 0.0554, 0.3268, 0.4338], ["O", 0.1775, 0.1896, 0.7901], ["O", 0.2304, 0.6118, 0.8902], ["O", 0.0153, 0.4666, 0.4494], ["Ta", 0.6047, 0.5996, 0.825], ["O", 0.8441, 0.4455, 0.6932], ["O", 0.391, 0.3175, 0.5056], ["O", 0.2435, 0.7608, 0.5355], ["O", 0.9519, 0.3238, 0.6293], ["O", 0.9766, 0.7106, 0.4883], ["O", 0.1693, 0.2275, 0.5903], ["O", 0.4725, 0.2474, 0.7616], ["O", 0.1059, 0.9489, 0.4198], ["O", 0.4513, 0.4557, 0.4199], ["O", 0.5939, 0.428, 0.6873], ["O", 0.5007, 0.5288, 0.7612], ["O", 0.6469, 0.5473, 0.5146], ["Ta", 0.4064, 0.5052, 0.3577], ["H", 0.0943, 0.9227, 0.2173], ["H", 0.076, 0.0438, 0.2409], ["H", 0.891, 0.1561, 0.2254], ["H", 0.7998, 0.3829, 0.1954], ["H", 0.1324, 0.5846, 0.8837], ["H", 0.2733, 0.704, 0.9062], ["H", 0.2026, 0.4354, 0.9033], ["H", 0.3987, 0.6434, 0.8625]]}, "structure_after_r2scan": {"lattice_angstrom": [[10.97, 0.0, 0.0], [-5.485, 9.5, 0.0], [0.0, 0.0, 26.117]], "sites_fractional": [["W", 0.1004, 0.5942, 0.0639], ["S", 0.7692, 0.2616, 0.0033], ["S", 0.7673, 0.2608, 0.1224], ["W", 0.2679, 0.928, 0.0632], ["S", 0.9349, 0.595, 0.003], ["S", 0.9339, 0.5956, 0.1233], ["W", 0.1012, 0.0949, 0.0635], ["S", 0.7673, 0.7613, 0.0028], ["S", 0.7676, 0.7616, 0.1231], ["W", 0.2675, 0.428, 0.0637], ["S", 0.935, 0.0952, 0.0031], ["S", 0.9341, 0.0938, 0.1234], ["W", 0.4345, 0.7614, 0.0632], ["S", 0.1008, 0.4283, 0.0038], ["S", 0.1009, 0.4278, 0.1241], ["W", 0.4349, 0.2623, 0.0639], ["S", 0.1011, 0.9283, 0.003], ["S", 0.1008, 0.9273, 0.1229], ["W", 0.6009, 0.5947, 0.0632], ["S", 0.2684, 0.2615, 0.0038], ["S", 0.2677, 0.2614, 0.1239], ["W", 0.7676, 0.9282, 0.0631], ["S", 0.4336, 0.5941, 0.0031], ["S", 0.4347, 0.5951, 0.1234], ["W", 0.6008, 0.0941, 0.0629], ["S", 0.266, 0.7597, 0.004], ["S", 0.2681, 0.7617, 0.1236], ["W", 0.7678, 0.4287, 0.063], ["S", 0.4344, 0.0968, 0.0037], ["S", 0.4347, 0.0945, 0.1234], ["W", 0.9339, 0.7612, 0.0629], ["S", 0.6005, 0.428, 0.0032], ["S", 0.6018, 0.4291, 0.1236], ["W", 0.9353, 0.2613, 0.0635], ["S", 0.6012, 0.9276, 0.0029], ["S", 0.6011, 0.9281, 0.1233], ["O", 0.0922, 0.1392, 0.3399], ["Ta", 0.0125, 0.9082, 0.4767], ["Ta", 0.7349, 0.6817, 0.5762], ["O", 0.1204, 0.0468, 0.5244], ["O", 0.3746, 0.9009, 0.691], ["O", 0.9331, 0.0675, 0.6415], ["O", 0.8477, 0.9002, 0.4585], ["O", 0.7117, 0.0148, 0.8532], ["Ta", 0.6868, 0.3613, 0.7328], ["O", 0.439, 0.6563, 0.6883], ["O", 0.3421, 0.9281, 0.3609], ["O", 0.3726, 0.1582, 0.3262], ["O", 0.7113, 0.4902, 0.7911], ["Ta", 0.8308, 0.1525, 0.6149], ["O", 0.323, 0.3569, 0.6926], ["O", 0.8512, 0.1208, 0.5474], ["Ta", 0.7459, 0.41, 0.8581], ["O", 0.2944, 0.1076, 0.8839], ["O", 0.2341, 0.7306, 0.437], ["O", 0.9958, 0.3505, 0.3104], ["O", 0.0063, 0.5181, 0.5522], ["O", 0.6643, 0.9988, 0.6446], ["Ta", 0.4513, 0.0725, 0.8807], ["O", 0.9011, 0.8533, 0.5661], ["O", 0.086, 0.6562, 0.6435], ["Ta", 0.4959, 0.5246, 0.6685], ["O", 0.4956, 0.0418, 0.8145], ["O", 0.9035, 0.1882, 0.4219], ["Ta", 0.8423, 0.9762, 0.8277], ["O", 0.7526, 0.5501, 0.4244], ["O", 0.8241, 0.1734, 0.2376], ["O", 0.8099, 0.566, 0.5985], ["O", 0.6256, 0.2941, 0.5029], ["Ta", 0.1003, 0.6405, 0.4984], ["O", 0.7549, 0.777, 0.8169], ["Ta", 0.4514, 0.768, 0.5393], ["Ta", 0.8169, 0.3042, 0.2827], ["Ta", 0.3005, 0.384, 0.5445], ["O", 0.808, 0.4148, 0.2287], ["O", 0.3997, 0.1015, 0.5853], ["Sm", 0.7328, 0.0159, 0.4706], ["Ta", 0.5007, 0.1334, 0.362], ["O", 0.6127, 0.5832, 0.3331], ["O", 0.4255, 0.7975, 0.6088], ["O", 0.1876, 0.3402, 0.8991], ["O", 0.6431, 0.1716, 0.3133], ["O", 0.0911, 0.2172, 0.2383], ["Sm", 0.2562, 0.8718, 0.619], ["O", 0.619, 0.7698, 0.55], ["Ta", 0.6692, 0.0842, 0.7801], ["O", 0.6724, 0.6882, 0.6427], ["O", 0.5896, 0.9049, 0.7487], ["Ta", 0.0522, 0.0445, 0.5955], ["O", 0.7519, 0.2906, 0.8013], ["O", 0.4335, 0.7029, 0.3603], ["O", 0.7123, 0.2503, 0.6036], ["O", 0.1342, 0.9804, 0.6374], ["Ta", 0.7811, 0.5879, 0.3549], ["Ta", 0.3663, 0.3223, 0.7586], ["O", 0.6616, 0.1747, 0.7188], ["Ta", 0.2127, 0.2134, 0.8598], ["O", 0.4003, 0.3705, 0.8348], ["O", 0.3237, 0.5696, 0.5309], ["O", 0.3376, 0.4238, 0.2979], ["Ta", 0.1355, 0.2924, 0.3011], ["O", 0.6208, 0.2418, 0.8974], ["O", 0.0924, 0.9795, 0.2477], ["O", 0.562, 0.0206, 0.4109], ["Ta", 0.9322, 0.4983, 0.6242], ["O", 0.8135, 0.4522, 0.3273], ["O", 0.9367, 0.7559, 0.3445], ["O", 0.4995, 0.8028, 0.4642], ["Ta", 0.5676, 0.1619, 0.556], ["O", 0.2144, 0.4175, 0.3803], ["Sm", 0.1479, 0.9685, 0.3369], ["Ta", 0.4052, 0.8254, 0.4049], ["O", 0.4871, 0.6498, 0.8572], ["O", 0.9191, 0.4941, 0.8806], ["O", 0.5572, 0.9955, 0.532], ["O", 0.8549, 0.0817, 0.7712], ["O", 0.5491, 0.2787, 0.4088], ["O", 0.6658, 0.5263, 0.8809], ["O", 0.013, 0.0622, 0.8645], ["Ta", 0.5827, 0.4211, 0.4646], ["O", 0.1519, 0.3193, 0.4905], ["O", 0.4439, 0.4771, 0.5991], ["O", 0.4121, 0.9188, 0.914], ["Ta", 0.508, 0.8534, 0.6808], ["Ta", 0.073, 0.3445, 0.4325], ["O", 0.1845, 0.1945, 0.7877], ["O", 0.2197, 0.6017, 0.8883], ["O", 0.03, 0.481, 0.4506], ["Ta", 0.5976, 0.588, 0.8259], ["O", 0.8493, 0.454, 0.6945], ["O", 0.4052, 0.3303, 0.5061], ["O", 0.2593, 0.7777, 0.5355], ["O", 0.9655, 0.3399, 0.6328], ["O", 0.9923, 0.7257, 0.4912], ["O", 0.1769, 0.2476, 0.59], ["O", 0.4729, 0.2397, 0.7546], ["O", 0.1285, 0.9694, 0.4223], ["O", 0.4688, 0.4768, 0.4209], ["O", 0.6017, 0.4323, 0.6858], ["O", 0.5052, 0.5288, 0.7586], ["O", 0.6594, 0.5644, 0.5156], ["Ta", 0.4252, 0.5265, 0.3581], ["H", 0.0894, 0.9353, 0.2154], ["H", 0.0897, 0.0673, 0.2392], ["H", 0.9083, 0.1688, 0.2278], ["H", 0.8007, 0.3778, 0.1944], ["H", 0.1205, 0.5728, 0.8826], ["H", 0.2608, 0.6915, 0.9062], ["H", 0.2051, 0.4375, 0.8998], ["H", 0.3942, 0.6387, 0.8622]]}, "definitions": "The barrier for holes is the channel's valence edge less the insulator's, and that for electrons is the insulator's conduction edge less the channel's. By our own rule, the glass's valence edge passes over one filled level for every 20 anions, which in oxides usually puts it 0.2 to 0.7 eV under the highest, and with nitrogen can put it further. Its conduction edge passes over up to as many empty levels that are spread over fewer than ten atoms.", "run_times": ["r²SCAN and HSE06 on the channel in our DFT code, 2 runs (3 to 12 atoms): 22 to 28 s each on 16 vCPUs (AMD EPYC, Intel Xeon).", "melt, quench and vibrations of the glass with PET-MAD, 6 runs (102 atoms): 1,715 to 2,418 s each on 4 vCPUs (AMD EPYC).", "r²SCAN relaxation of the glass in our DFT code, 6 runs (102 atoms): 250 to 516 s each on 16 vCPUs (AMD EPYC, Intel Xeon).", "levels of the glass in our DFT code, once with HSE06 and twice with dielectric-dependent PBE0, 6 runs (102 atoms): 305 to 469 s each on 16 vCPUs (AMD EPYC, Intel Xeon).", "melt and quench of the film with PET-MAD, 16 runs (114 atoms): 1,420 to 2,032 s each on 4 vCPUs (AMD EPYC).", "relaxation of the sheet on the film with PET-MAD and D3, 16 runs (150 atoms): 316 to 597 s each on 4 vCPUs (AMD EPYC).", "r²SCAN+rVV10 relaxation of the stack in our DFT code, 16 runs (150 atoms): 61 to 243 s each on 16 vCPUs (AMD EPYC, Intel Xeon)."]}